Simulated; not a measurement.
{"formula": "Mg2InGa2", "space_group": "P4/mbm", "property": "electric field gradients and quadrupole couplings", "method": {"name": "r²SCAN", "program": "dft", "known_error": "In our tests on 74 crystals, 83 quadrupole couplings of various elements lay typically 10% from the measured ones, and within 25% four times in five, though small ones can be far off."}, "notes": ["The gradients are for atoms at rest. Vzz is the tensor's principal value of largest size. A coupling is the size of eQVzz/h, for the isotope's tabulated quadrupole moment Q (Stone, IAEA, INDC(NDS)-0833, 2021).", "Spin–orbit coupling is left out, which can move the gradients at and beside In. In our tests it moved some heavy elements' by next to nothing, and Bi's in Bi₂Se₃ by over half."], "caution": "Some of these results are doubtful; see the notes after them.", "values": {"sites": {"Mg": {"Vzz_1e21_V_per_m2": 1.25, "asymmetry": 0.1, "isotope": "25Mg", "quadrupole_coupling_size_MHz": 5.99, "highest_NQR_line_MHz": 1.79}, "In": {"Vzz_1e21_V_per_m2": -4.63, "asymmetry": 0.0, "isotope": "115In", "quadrupole_coupling_size_MHz": 86.5, "highest_NQR_line_MHz": 14.4}, "Ga": {"Vzz_1e21_V_per_m2": -3.96, "asymmetry": 0.39, "Vzz_axis": "at right angles to c (towards a neighbouring Ga)", "isotope": "69Ga", "quadrupole_coupling_size_MHz": 16.4, "highest_NQR_line_MHz": 8.39}}}, "structure": {"cell": {"a": 7.964, "c": 3.18}, "sites": [["Mg", "4g", 0.1817, 0.6817, 0], ["In", "2b", 0, 0, 0.5], ["Ga", "4h", 0.3838, 0.8838, 0.5]], "relaxed_in": "r²SCAN", "starting_structure": "a calculated one from the Alexandria database"}, "ground_state": {"method": "r²SCAN", "program": "dft", "energy_above_hull_meV_per_atom": 66, "magnetic_order": "none"}, "notes_on_the_results": {"notes": ["By Löwdin's projections, Ga's p orbital along the axis of Vzz holds 0.94 electrons, and the two across it 0.88 each on average. These counts move charge from anions to cations, so they compare only between sites with like neighbours, and to about 0.03 electron. In our tests an imbalance of under 0.2 electron followed the gradient poorly.", "At Mg and In, a coarser mesh of k-points may change the gradient by up to a quarter, or by 0.04 × 10²¹ V/m² where it is small."]}, "run_times": {"this_property": ["r²SCAN single point with electric field gradients, 2 runs (10 atoms): 8 s (980 k-points) and 16 s (2,106 k-points) on 16 vCPUs (AMD EPYC).", "r²SCAN single point (10 atoms, 450 k-points): 20 s on 4 vCPUs (AMD EPYC).", "Together these used 7.7 vCPU-minutes."]}}